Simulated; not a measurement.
{"formula": "Ag2OF3", "space_group": "P-1", "property": "electric field gradients and quadrupole couplings", "method": {"name": "r²SCAN+rVV10", "program": "dft", "known_error": "In our tests on 74 crystals, none a known magnet or with a U, 83 quadrupole couplings lay typically 10% from the measured ones, but small ones can be far off, and in four salts with nearly degenerate d orbitals Fe's Mössbauer splittings were mostly 1.6 to 3 times too large."}, "notes": ["The gradients are for atoms at rest. Vzz is the tensor's principal value of largest size. A coupling is the size of eQVzz/h, for the isotope's tabulated quadrupole moment Q (Stone, IAEA, INDC(NDS)-0833, 2021). A site's number counts its element's sites in the structure's order.", "The gradients are those of the magnetic state, whose order, uneven filling of the orbitals or slight distortion can give a site a gradient or an asymmetry that the structure's symmetry forbids. Where it makes a site's atoms differ, the largest is given. An NQR line leaves out the hyperfine field of that order, which would split it.", "The remaining notes are on the crystal's structure and ground state.", "Without a U, the gap in r²SCAN+rVV10 of a compound with moments on an open d shell can be several times too narrow.", "r²SCAN+rVV10 can choose the wrong magnetic order, or give one to a crystal that really has none."], "caution": "The crystal's structure or ground state is in some doubt; see the notes after the results.", "structure": {"cell": {"a": 4.157, "b": 6.611, "c": 6.631, "alpha": 110.39, "beta": 102.48, "gamma": 93.69}, "sites": [["Ag", "2i", 0.3666, 0.1317, 0.1747], ["Ag", "2i", 0.0621, 0.4214, 0.756], ["O", "2i", 0.3991, 0.9836, 0.5505], ["F", "2i", 0.0436, 0.1686, 0.8743], ["F", "2i", 0.4336, 0.5607, 0.2346], ["F", "2i", 0.0761, 0.7016, 0.6779]], "relaxed_in": "r²SCAN+rVV10", "starting_structure": "a calculated one from the Alexandria database"}, "values": {"sites": {"Ag1": {"Vzz_1e21_V_per_m2": 5.64, "asymmetry": 0.67}, "Ag2": {"Vzz_1e21_V_per_m2": -7.94, "asymmetry": 0.52}, "O": {"Vzz_1e21_V_per_m2": 16.1, "asymmetry": 0.1, "Vzz_axis": "towards a neighbouring O", "isotope": "17O", "quadrupole_coupling_size_MHz": 9.98, "highest_NQR_line_MHz": 2.99}, "F1": {"Vzz_1e21_V_per_m2": 13.4, "asymmetry": 0.4}, "F2": {"Vzz_1e21_V_per_m2": 18.8, "asymmetry": 0.03}, "F3": {"Vzz_1e21_V_per_m2": 7.25, "asymmetry": 0.62}}}, "ground_state": {"method": "r²SCAN+rVV10", "program": "dft", "energy_above_hull_meV_per_atom": 43, "magnetic_order": "antiferromagnetic"}, "notes_on_the_results": {"notes": ["By Löwdin's projections, O's p orbital along the axis of Vzz holds 1.15 electrons, and the two across it 1.54 each on average. These counts move charge from anions to cations, so they compare only between sites with like neighbours, and to about 0.03 electron. In our tests such counts followed large changes of a gradient, but not always those of about 10%.", "The remaining notes are on the crystal's structure and ground state.", "The crystal's relaxation moved far from the starting structure.", "The crystal's strongest bonds, judged by their lengths, formed layers before its relaxation, and now form a three-dimensional network."]}, "run_times": {"this_property": ["r²SCAN+rVV10 single point with electric field gradients (24 atoms, 294 k-points, spin-polarised): 85 s on 16 vCPUs (AMD EPYC).", "r²SCAN+rVV10 single point (24 atoms, 294 k-points, spin-polarised): 1.9 min on 16 vCPUs (AMD EPYC).", "Together these used 53 vCPU-minutes."]}}